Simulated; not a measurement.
{"formula": "LiEu(SO4)2", "space_group": "P-4n2", "property": "magnetic ground state among collinear orders", "method": {"name": "r²SCAN", "program": "dft", "known_error": "On compounds whose moments are Eu's in our tests, it told rightly whether a magnet has a net moment or is an antiferromagnet in 40 of 65, gave a net moment to 25 of the 51 antiferromagnets, and gave moments to all 6 that have no magnetic order. Its competing phases and elements may have used one too. Put on one zero, their energies agreed within 0.13 meV per atom in nine of ten, but about one magnetic run in fifty ended in another state."}, "notes": ["The moments are spins alone, and a site's is that within a sphere whose radius is about 0.4 of its atom's shortest bond.", "A label such as O1 counts that element's sites, in the structure's order.", "r²SCAN puts Eu's filled 4f levels too high, which narrows the gap of a compound of divalent Eu or closes it, and its volume can be 5% too small. It also binds trivalent Eu too weakly, by about 0.6 eV for each Eu atom beyond its usual error, in our test against measurement.", "Beside the open 4f shell of trivalent Ce, Eu or Yb, the gap in r²SCAN usually opens at the 4f levels, and was 4 to 8 times too narrow in our tests on five oxides."], "caution": "Some of these results are doubtful; see the notes after them.", "structure": {"cell": {"a": 7.599, "c": 6.142}, "sites": [["Li", "2c", 0, 0.5, 0.25], ["Eu", "2d", 0, 0.5, 0.75], ["S", "4f", 0.2214, 0.2786, 0.25], ["O", "8i", 0.0949, 0.798, 0.678], ["O", "8i", 0.097, 0.3248, 0.0702]], "relaxed_in": "r²SCAN", "starting_structure": "a measured one from the Crystallography Open Database"}, "values": {"magnetic_order": "ferromagnetic", "kind_of_order_is_decided_in_this_method": false, "net_moment_μB_per_formula_unit": 6.0, "magnetisation_T": 0.39, "site_moments_μB": {"Eu": 6.08, "O1": -0.04}, "list_of_orders": [{"order": "parallel spins", "energy_meV_per_magnetic_atom": 0}, {"order": "spins opposed in none of the Eu–Eu pairs at 6.14 Å and half at 6.19 Å", "energy_meV_per_magnetic_atom": 1.0}, {"order": "spins opposed in all of the Eu–Eu pairs at 6.14 Å and half at 6.19 Å", "energy_meV_per_magnetic_atom": 1.0}, {"order": "spins opposed in none of the Eu–Eu pairs at 6.14 Å and all at 6.19 Å", "energy_meV_per_magnetic_atom": 1.8}]}, "ground_state": {"method": "r²SCAN", "program": "dft", "energy_above_hull_meV_per_atom": 128}, "notes_on_the_results": {"notes": ["By their coarse meshes of k-points, the list's energies can be several meV off.", "Its volume ends 9% larger than in the measured structure from which it began, which is beyond the usual error.", "The crystal's relaxation began in space group Pnn2 with 24 atoms in the primitive cell, and ended within 0.03 Å of the higher symmetry of space group P-4n2.", "Its Eu has a moment of about 6 μB, which marks it as trivalent, or nearly so. The real trivalent ion has no moment in its ground state, since its orbital moment, which is left out here, cancels its spin. r²SCAN also puts its one empty majority-spin 4f level at or just above the Fermi level, which closes any real gap or makes it far too narrow.", "The magnetic order is undecided, since the lowest states are too close to rank with confidence. One of them has opposed spins and no net moment, and the values are for another.", "This is the lowest state found from nine collinear starts. The list's distances and energies, per Eu, are from rougher runs with fewer k-points, on the structure relaxed from parallel spins. With the two compared states relaxed and with the full k-points, the best other state lies 1.0 meV per Eu higher. The gap depends on the order: in r²SCAN and on the same k-points, another state, with opposed spins and no net moment, has a gap that is 0.06 eV wider. In the rougher runs, an opposed order at +1.8 meV per Eu has a gap in r²SCAN that is 0.14 eV wider than parallel spins'."]}}